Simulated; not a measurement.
{"formula": "C4H9Br2NO2Pb2", "space_group": "P-1", "property": "relaxed structure and formation energy", "method": {"name": "r²SCAN+rVV10", "program": "dft", "known_error": "On molecular and organic crystals with hydrogen in our tests, none with a Hubbard U, it put 14 formation energies 0.1 eV per atom below their measured enthalpies, and made volumes 5% too small, on average. Its competing phases and elements may have used any of our builds. Put on one zero, their energies agreed within 0.13 meV per atom in nine of ten, but about one magnetic run in fifty ended in another state."}, "notes": ["The values with spin–orbit coupling rest on a further run, with no atom moved. All the others leave it out. In our tests on four compounds of Pb, formation energies lay 0.12 eV per atom below measured enthalpies on average without the coupling, and 0.03 below with it.", "The hull is built from a list of measured and predicted phases of these elements, in the same method. Most of those were relaxed by a learned potential and then loosely by DFT, which in a few left the potential's cell as it was.", "Without spin–orbit coupling, which lowers free atoms of Tl, Pb, Bi and Po, the cohesive energy is too high.", "The formation energy leaves out zero-point energy, which matters with so much hydrogen, and in our tests those of compounds rich in N–H bonds lay 0.06 to 0.19 eV per atom below their measured enthalpies.", "An organic compound can lie far above the hull and still keep, since its bonds change only over high barriers.", "The groups are judged by their atoms' distances, and leave out bonds to metals.", "A label such as N1 counts that element's sites, in the structure's order.", "The formation energy is relative to N₂ molecules, H₂ molecules, fcc Pb, graphite, O₂ molecules and solid Br₂.", "Our list of phases has no other structure of this formula, so none was compared.", "The gap in r²SCAN+rVV10 is typically 20 to 30% too narrow, by our tests.", "With spin–orbit coupling a gap in r²SCAN+rVV10 is usually too narrow, so it needn't be nearer the real one than the gap without."], "caution": "Some of these results are doubtful; see the notes after them.", "values": {"formation_energy_eV_per_atom": -0.486, "energy_above_hull_meV_per_atom": 130, "cohesive_energy_eV_per_atom": 4.06, "band_gap_eV": 3.44, "gap_is_direct": false, "least_direct_gap_eV": 3.53, "density_g_per_cm3": 4.35, "volume_Å3_per_atom": 12.93, "magnetic_order": "none", "formation_energy_with_spin_orbit_eV_per_atom": -0.458, "band_gap_with_spin_orbit_eV": 3.04, "least_direct_gap_with_spin_orbit_eV": 3.11, "covalent_groups_of_non_metals_per_formula_unit": {"C4H9NO2": 1}, "dimensions_of_bonding": 3, "is_polar": false, "nearest_neighbours_Å": {"N–H": 1.02, "H–C": 1.09, "C–O": 1.41, "Pb–O": 2.27, "H–Br": 2.64}, "neighbours": {"N1 and N2": "1 H at 1.02 Å, 2 C at 1.46 to 1.47 Å (C–N–C 116°) and 1 Pb at 2.47 to 2.49 Å", "H1, H2, H3, H4, H5, H6, H7, H8, H10, H11, H12, H13, H15, H16, H17 and H18": "1 C at 1.09 to 1.10 Å", "H9 and H14": "1 N at 1.02 Å, facing 1 Br at 2.68 to 2.73 Å (N–H···Br 124 to 142°)", "Pb1": "3 O (1 at 2.34, 1 at 2.39 and 1 at 2.63 Å), 1 N at 2.47 Å and 3 Br (1 at 3.37, 1 at 3.40 and 1 at 3.56 Å)", "Pb2": "3 O (1 at 2.31, 1 at 2.37 and 1 at 2.58 Å), 1 N at 2.49 Å and 2 Br at 3.43 and 3.53 Å [1 more Br at 3.79 Å]", "Pb3": "2 O at 2.27 and 2.47 Å (72° apart) and 3 Br (1 at 2.90, 1 at 3.10 and 1 at 3.11 Å)", "Pb4": "2 O at 2.30 and 2.37 Å (70° apart) and 4 Br at 2.87 to 3.54 Å", "C1, C2, C5 and C8": "2 H at 1.10 Å (106 to 107° apart), 1 O at 1.41 to 1.42 Å and 1 C at 1.52 Å (O–C–C 110 to 112°)", "C3, C4, C6 and C7": "2 H at 1.09 to 1.10 Å (108 to 109° apart), 1 N at 1.46 to 1.47 Å and 1 C at 1.52 Å (N–C–C 112 to 113°)", "O1 and O3": "1 C at 1.42 Å and 3 Pb at 2.37 to 2.63 Å", "O2 and O4": "1 C at 1.41 Å and 2 Pb at 2.27 to 2.34 Å", "Br1": "2 H at 2.68 and 2.72 Å (bonded to other atoms) and 3 Pb (1 at 3.10, 1 at 3.40 and 1 at 3.54 Å)", "Br2": "1 H at 2.77 Å (bonded to another atom) and 3 Pb (1 at 2.87, 1 at 3.53 and 1 at 3.56 Å)", "Br3": "2 H at 2.73 Å (bonded to other atoms) and 2 Pb at 2.90 and 3.43 Å (Pb–Br–Pb 80°)", "Br4": "2 H at 2.64 and 2.68 Å (bonded to other atoms) and 4 Pb at 3.11 to 3.37 Å"}, "shortest_distances_of_other_pairs_Å": {"Pb–C": 3.2, "Pb–Pb": 3.78}, "lowest_mixture_of_other_formulas": [{"formula": "Pb(OH)Br", "space_group": "Pnma", "share_of_atoms": 0.4, "formation_energy_eV_per_atom": -1.195, "structure_is_from": "the Materials Project"}, {"formula": "CH4", "space_group": "I-43m", "share_of_atoms": 0.25, "formation_energy_eV_per_atom": -0.258, "structure_is_from": "the Materials Project"}, {"formula": "NH3", "space_group": "P2_13", "share_of_atoms": 0.2, "formation_energy_eV_per_atom": -0.365, "structure_is_from": "the Materials Project"}, {"formula": "C", "share_of_atoms": 0.15}], "energy_above_that_mixture_meV_per_atom": 130}, "measured": ["Measured at 133 K: a = 9.281 Å, b = 9.311 Å, c = 13.085 Å, α = 86.72°, β = 69.71° and γ = 81.48° (Keller et al., Zeitschrift für Kristallographie - New Crystal Structures 222, 235, 2007; COD 8102131). The relaxed volume is 1.4% smaller. In the measured cell, the relaxed fractional coordinates put every atom but H within 0.07 Å of its measured place, and every H within 0.16 Å. A measured place of H is often rough, above all where it was found with X-rays, which hardly see H and put it too near the atom that it is bonded to.", "Measured: volume 13.11 Å³/atom (133 K, diffraction)."], "structure": {"cell": {"a": 9.224, "b": 9.307, "c": 12.993, "alpha": 87.01, "beta": 69.67, "gamma": 81.32}, "sites": [["N", "2i", 0.2133, 0.1693, 0.3948], ["N", "2i", 0.2674, 0.7185, 0.0444], ["H", "2i", 0.0074, 0.6108, 0.0222], ["H", "2i", 0.0365, 0.1092, 0.3496], ["H", "2i", 0.0498, 0.6627, 0.7186], ["H", "2i", 0.0579, 0.444, 0.8393], ["H", "2i", 0.1095, 0.4169, 0.2863], ["H", "2i", 0.0954, 0.7423, 0.8991], ["H", "2i", 0.1706, 0.6133, 0.1905], ["H", "2i", 0.1948, 0.1617, 0.2374], ["H", "2i", 0.2161, 0.0659, 0.4242], ["H", "2i", 0.2302, 0.4974, 0.074], ["H", "2i", 0.2534, 0.7923, 0.7878], ["H", "2i", 0.3407, 0.5939, 0.8979], ["H", "2i", 0.3444, 0.3988, 0.2567], ["H", "2i", 0.3632, 0.7167, 0.0668], ["H", "2i", 0.4317, 0.1407, 0.266], ["H", "2i", 0.4287, 0.7523, 0.8919], ["H", "2i", 0.4368, 0.1566, 0.4004], ["H", "2i", 0.5043, 0.3773, 0.303], ["Pb", "2i", 0.0939, 0.3299, 0.5565], ["Pb", "2i", 0.1001, 0.9551, 0.1089], ["Pb", "2i", 0.3153, 0.1249, 0.8059], ["Pb", "2i", 0.3203, 0.6517, 0.4885], ["C", "2i", 0.0091, 0.633, 0.1038], ["C", "2i", 0.0302, 0.3385, 0.3274], ["C", "2i", 0.12, 0.1869, 0.3226], ["C", "2i", 0.1746, 0.6065, 0.1058], ["C", "2i", 0.2015, 0.7939, 0.8778], ["C", "2i", 0.3184, 0.7078, 0.9242], ["C", "2i", 0.3747, 0.1988, 0.3446], ["C", "2i", 0.3821, 0.3604, 0.3262], ["O", "2i", 0.0543, 0.616, 0.5628], ["O", "2i", 0.0589, 0.2224, 0.8649], ["O", "2i", 0.1607, 0.9399, 0.9164], ["O", "2i", 0.2885, 0.4386, 0.4221], ["Br", "2i", 0.2369, 0.992, 0.6213], ["Br", "2i", 0.2615, 0.8121, 0.3085], ["Br", "2i", 0.3398, 0.2155, 0.009], ["Br", "2i", 0.3368, 0.4176, 0.6786]], "relaxed_in": "r²SCAN+rVV10", "before_relaxation": {"source": "a measured one from the Crystallography Open Database", "space_group": "P-1", "cell": {"a": 9.281, "b": 9.311, "c": 13.085, "alpha": 86.72, "beta": 69.71, "gamma": 81.48}, "sites": [["N", "2i", 0.2145, 0.1701, 0.3955], ["N", "2i", 0.2664, 0.7208, 0.0471], ["H", "2i", 0.0081, 0.6179, 0.0296], ["H", "2i", 0.0471, 0.1121, 0.345], ["H", "2i", 0.048, 0.6649, 0.708], ["H", "2i", 0.0556, 0.4344, 0.8457], ["H", "2i", 0.0981, 0.4064, 0.2932], ["H", "2i", 0.1112, 0.7445, 0.899], ["H", "2i", 0.1703, 0.6036, 0.1821], ["H", "2i", 0.1881, 0.1667, 0.2476], ["H", "2i", 0.219, 0.0746, 0.4205], ["H", "2i", 0.225, 0.5123, 0.0721], ["H", "2i", 0.2511, 0.7956, 0.7987], ["H", "2i", 0.3373, 0.6066, 0.9059], ["H", "2i", 0.3408, 0.3973, 0.2671], ["H", "2i", 0.3525, 0.7162, 0.0687], ["H", "2i", 0.4203, 0.152, 0.2725], ["H", "2i", 0.4208, 0.7482, 0.895], ["H", "2i", 0.4354, 0.1627, 0.39], ["H", "2i", 0.488, 0.3819, 0.3063], ["Pb", "2i", 0.0956, 0.3282, 0.5542], ["Pb", "2i", 0.1003, 0.9544, 0.1072], ["Pb", "2i", 0.3111, 0.1282, 0.8065], ["Pb", "2i", 0.3184, 0.6512, 0.4863], ["C", "2i", 0.0076, 0.6341, 0.1038], ["C", "2i", 0.0267, 0.3356, 0.3306], ["C", "2i", 0.1193, 0.1857, 0.3239], ["C", "2i", 0.1738, 0.6076, 0.1056], ["C", "2i", 0.2045, 0.7942, 0.8791], ["C", "2i", 0.3203, 0.71, 0.9265], ["C", "2i", 0.3735, 0.2015, 0.3438], ["C", "2i", 0.3793, 0.3627, 0.3271], ["O", "2i", 0.055, 0.6195, 0.5607], ["O", "2i", 0.0564, 0.2217, 0.864], ["O", "2i", 0.1595, 0.9417, 0.9187], ["O", "2i", 0.2876, 0.4388, 0.4234], ["Br", "2i", 0.2364, 0.9916, 0.6227], ["Br", "2i", 0.2633, 0.81, 0.3083], ["Br", "2i", 0.3367, 0.2187, 0.0056], ["Br", "2i", 0.337, 0.4178, 0.6768]]}}, "notes_on_the_results": {"notes": ["DFT reaches this structure both by itself and after a learned potential has taken the relaxation's first steps. No distortion of lower symmetry was looked for, except any that an order of spins or orbitals brings, so the crystal may be unstable against one.", "Through its 0 to 1 N, 2 to 3 O and 2 to 4 Br, each Pb shares a face with 0 to 1 Pb, edges with 2 to 3 Pb, and corners with 2 to 6 Pb. That count leaves out C.", "The strongest bonds, judged by their lengths, form a three-dimensional network, which would be layers without the Pb–Br bonds of 3.54 Å or more.", "The relaxed crystal is itself among the listed phases, and the Materials Project or the COD lists a sample in its space group.", "No moments survive from a start with parallel spins.", "The band gap is indirect, from the zone-boundary point k = (0.5, 0, 0) to the zone-boundary point k = (0.5, 0.5, 0). The least direct gap lies at a point near k = (0.42, 0.13, −0.24). Here k is in the reciprocal axes of the conventional cell.", "Its band edges weren't searched for again with spin–orbit coupling, so its gap with that may be too wide."]}, "run_times": {"relaxation_and_ground_state": ["The learned potential PET-MAD, first guess at the structure, which DFT may not use (80 atoms): 36 s on 4 vCPUs (AMD EPYC).", "r²SCAN+rVV10 single point, 3 runs (80 atoms, 12 k-points): from 9 s to 29 s (spin-polarised) on 16 vCPUs (AMD EPYC), summing to 63 s.", "r²SCAN+rVV10 relaxation, 3 runs (80 atoms): from 33 s (12 k-points, 8 steps) to 41 s (12 k-points, 11 steps) on 16 vCPUs (AMD EPYC), summing to 1.8 min.", "r²SCAN+rVV10 single point with band energies, 3 runs (80 atoms, 12 k-points): from 34 s (bands at 30 k-points) to 63 s (bands at 82 k-points) on 16 vCPUs (AMD EPYC), summing to 2.3 min.", "r²SCAN+rVV10+SOC single point with band energies (80 atoms, 12 k-points, bands at 14 k-points): 60 s on 16 vCPUs (AMD EPYC).", "Together these used 1.7 vCPU-hours."]}}